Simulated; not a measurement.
{"formula": "Ba4BiSe2", "space_group": "I4_1/amd", "property": "Bader charges", "method": {"name": "r²SCAN+rVV10, with Bader's analysis of the density", "program": "our DFT code", "known_error": "In our tests on over 100 crystals, our DFT code's and VASP's mean charges of an element differed by 0.01 e in the median, and by about 0.3 e at most, in perchlorates, where our DFT code's match a calculation with all the electrons."}, "notes": ["A Bader charge is not an oxidation state: in a salt it's usually smaller, and in an alloy it also counts how the atoms share the space.", "Our own script averages the atoms' charges, and gives any maximum of the density on a bond between two like atoms of a non-metal or metalloid to those atoms.", "Electrons between the atoms, as in an electride, count as an atom's unless the density has a maximum there.", "The values leave out spin–orbit coupling."], "caution": "The crystal's structure or ground state is in some doubt; see the notes after the results.", "values": {"mean_charges_e": {"Ba": 1.26, "Bi": -2.02, "Se": -1.52}, "mean_basin_volumes_Å3": {"Ba": 33.2, "Bi": 68.6, "Se": 45.3}}, "structure": {"origin_choice": 2, "cell": {"a": 10.62, "c": 10.361}, "sites": [["Ba", "16h", 0, 0.0691, 0.1982], ["Bi", "4a", 0, 0.75, 0.125], ["Se", "8d", 0, 0, 0.5]], "relaxed_in": "r²SCAN+rVV10", "starting_structure": "a calculated one from the Alexandria database"}, "ground_state": {"method": "r²SCAN+rVV10", "program": "our DFT code", "energy_above_hull_meV_per_atom": 104, "magnetic_order": "ferromagnetic"}, "notes_on_the_results": {"notes": ["The remaining notes are on the crystal's structure and ground state.", "DFT often gives a metal weak moments that the real one lacks, so this one's may not be real."]}, "run_times": {"this_property": ["Our DFT code, r²SCAN+rVV10 single point with Bader charges (14 atoms, 192 k-points, spin-polarised): 74 s on 16 vCPUs (Intel Xeon)."]}}